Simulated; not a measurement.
{"formula": "ScNi12Sn3", "space_group": "P4/mmm", "property": "plasma frequency and Fermi velocity", "method": {"name": "r²SCAN", "program": "The DFT code and BoltzTraP2 26.3.1", "known_error": "In our tests on 28 metals, its plasma frequencies missed the measured ones by 13% in the median and were mostly too high, most of all in the magnets Fe and FeSn, at 1.7 and 2.6 times the measured."}, "notes": ["BoltzTraP2 interpolated the bands from 1710 irreducible k-points. The sums over the Fermi surface are at 300 K, without spin–orbit coupling. The plasma frequency is Drude's, unscreened. All electrons are taken to have one mean free path λ, which isn't calculated. Correlations that make electrons heavier are left out.", "These are the figures of the magnetic order that is given, and can change much with that order."], "caution": "The crystal's structure or ground state is in some doubt; see the notes after the results.", "values": {"plasma_frequency_eV": 2.2, "rms_fermi_velocity_1e5_m_per_s": 2.04, "resistivity_times_mean_free_path_1e-16_ohm_m2": 25.1, "lowest_plasma_frequency_eV": 1.69, "highest_plasma_frequency_eV": 2.41, "resistivity_times_mean_free_path_along_best_axis_1e-16_ohm_m2": 20.7, "resistivity_times_mean_free_path_along_worst_axis_1e-16_ohm_m2": 43.1, "spin_polarisation_of_current_percent": 18}, "structure": {"cell": {"a": 3.694, "c": 14.669}, "sites": [["Sc", "1a", 0, 0, 0], ["Ni", "1c", 0.5, 0.5, 0], ["Ni", "1d", 0.5, 0.5, 0.5], ["Ni", "2h", 0.5, 0.5, 0.2506], ["Ni", "4i", 0, 0.5, 0.1245], ["Ni", "4i", 0, 0.5, 0.3744], ["Sn", "1b", 0, 0, 0.5], ["Sn", "2g", 0, 0, 0.249]], "relaxed_in": "r²SCAN", "starting_structure": "a calculated one, made by putting other elements into a structure from the Materials Project or the Crystallography Open Database and relaxing it with the learned potential PET-OMat"}, "ground_state": {"method": "r²SCAN", "program": "dft", "energy_above_hull_meV_per_atom": 23, "magnetic_order": "ferromagnetic", "kind_of_order_is_decided_in_this_method": false}, "notes_on_the_results": {"notes": ["The plasma frequency is 2.41 eV in the ab plane and 1.69 along c, with a root mean square of 2.20.", "The resistivity times λ is 20.7 × 10⁻¹⁶ Ω m² in the ab plane and 43.1 along c, with a harmonic mean of 25.1.", "The mean plasma frequency is 1.69 eV for the majority spin and 1.40 eV for the minority spin, which add in squares. In these sums the two spins have 0.13 and 0.42 states per eV and atom, with root-mean-square velocities of 3.19 and 1.49 × 10⁵ m/s. With one relaxation time, the current's spin polarisation is 18%, in favour of the majority spin.", "The remaining notes are on the crystal's structure and ground state.", "The magnetic order is undecided, since the lowest states are too close to rank with confidence. DFT often gives a metal weak moments that the real one lacks, so this one's may not be real."]}, "run_times": {"this_property": ["r²SCAN single point with band energies, 20 runs (16 atoms, 1,296 k-points, spin-polarised): from 38 s (bands at 56 k-points) to 3.3 min (bands at 285 k-points) on 16 vCPUs, summing to 29 min.", "BoltzTraP2, band interpolation and Boltzmann transport, 5 runs (16 atoms, 29 bands): from 7 s (56 irreducible k-points) to 32 s (1,710 irreducible k-points) on 4 vCPUs (AMD EPYC), summing to 64 s.", "Together these used 7.9 vCPU-hours."]}}